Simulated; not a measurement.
{"formula": "RbHgF4", "space_group": "C2/c", "property": "magnetic ground state among collinear orders", "method": {"name": "r²SCAN", "program": "dft", "known_error": "On insulators without a U in our tests, it told rightly whether a magnet has a net moment or is an antiferromagnet in 124 of 135, missed measured ordered moments by 0.4 μB on average, and gave an order to 9 of 22 that really have none. Its competing phases and elements may have used any of our builds. Put on one zero, their energies agreed within 0.13 meV per atom in nine of ten, but about one magnetic run in fifty ended in another state."}, "notes": ["The moments are spins alone, and a site's is that within a sphere whose radius is about 0.4 of its atom's shortest bond.", "A label such as F1 counts that element's sites, in the structure's order.", "The values with spin–orbit coupling rest on a further run, with no atom moved and the spins started along c. All the others leave it out."], "caution": "Some of these results are doubtful; see the notes after them.", "values": {"magnetic_order": "antiferromagnetic", "kind_of_order_is_decided_in_this_method": false, "net_moment_μB_per_formula_unit": 0.0, "site_moments_μB": {"Hg": [0.34, -0.34], "F1": [0.16, -0.16], "F2": [0.17, -0.17]}, "with_spin_orbit": {"sizes_of_spin_moments_μB": {"Hg": 0.33, "F": 0.16}}, "without_it_on_the_same_k_points": {"sizes_of_spin_moments_μB": {"Hg": 0.34, "F": 0.17}}, "list_of_orders": [{"order": "the ground state's order (spins opposed in none of the Hg–Hg pairs at 4.21 Å, none at 5.88 Å and all at 6.24 Å)", "energy_meV_per_magnetic_atom": -0.9}, {"order": "parallel spins", "energy_meV_per_magnetic_atom": 0}, {"order": "spins opposed in half of the Hg–Hg pairs at 4.21 Å, none at 5.88 Å and half at 6.24 Å", "energy_meV_per_magnetic_atom": 1.5}, {"order": "spins opposed in half of the Hg–Hg pairs at 4.21 Å, all at 5.88 Å and half at 6.24 Å", "energy_meV_per_magnetic_atom": 1.7}, {"order": "spins opposed in all of the Hg–Hg pairs at 4.21 Å, none at 5.88 Å and none at 6.24 Å", "energy_meV_per_magnetic_atom": 3.9}]}, "structure": {"cell": {"a": 13.599, "b": 5.877, "c": 6.037, "beta": 113.57}, "sites": [["Rb", "4e", 0, 0.2215, 0.25], ["Hg", "4c", 0.25, 0.25, 0], ["F", "8f", 0.1112, 0.3938, 0.9805], ["F", "8f", 0.1688, 0.0583, 0.691]], "relaxed_in": "r²SCAN", "starting_structure": "a calculated one from the Alexandria database"}, "ground_state": {"method": "r²SCAN", "program": "dft", "energy_above_hull_meV_per_atom": 0}, "notes_on_the_results": {"notes": ["By their coarse meshes of k-points, the list's energies can be several meV off.", "The magnetic order is undecided, since the lowest states are too close to rank with confidence. One of them has a net moment of 1.0 μB per formula unit, and the values are for another. Spins are parallel out to 6.04 Å, and opposed in all of the Hg–Hg pairs at 6.24 Å and in all at 7.41 Å. The spins form alternating (100) layers, 6.2 Å apart.", "This is the lowest state found from ten collinear starts. The list's distances and energies, per Hg, are from rougher runs with fewer k-points, on the structure relaxed from parallel spins. With the full k-points, and relaxed only where that promised a gain, this state lies 0.9 meV per Hg below parallel spins. Relaxing this order promised next to no gain, so its structure is the one to which the parallel start relaxed. The gap depends on the order: in r²SCAN and on the same k-points, another state, with a net moment of 1.0 μB per formula unit, has a gap that is 0.06 eV narrower. The list leaves out further states, from +2.0 up.", "At its size, the gap in r²SCAN is typically 20 to 40% too narrow, by our tests, and can be under half the real one."]}}